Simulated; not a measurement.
{"series": "Monolayers of α-In₂Se₃'s type, with S–In–Se–In–X from the bottom", "what_changes": "the element X", "about": "These values are gathered from the members' own records, and the series may have further members that aren't given here. A pair of members is compared in the methods that have both. The methods disagree on it if two put it in opposite orders, each by more than any stated margin, and it's otherwise too close to tell if one is within that margin. Signs are counted likewise. A percentage is null where the mean size is within the margin. Agreement between methods doesn't show that they're right.", "quantities": [{"quantity": "the size of the polarisation, in pC/m", "methods_and_checks": ["Plane-wave PAW DFT in VASP, for free-standing layers with static nuclei, each in its method's own structure. Any values in HSE06 or the RPA are instead single points on the r²SCAN+rVV10 structures. Each layer's type of structure is assumed, and it may never have been made in that form. The cell is hexagonal, with 5 atoms. In the polar form the planes are stacked as AbBcA from the bottom, so that the lower metal is fourfold and the upper one sixfold, and reversal swaps those. The polar shift is the middle anion's height over the metals' mean. A metal counts as sixfold if its second distance to that anion is under 1.38 times its first, unless both metals' are over 1.3 times and they have slid over 0.3 of the lattice constant from the stacking AbCaB. The barrier is the top of the path over the polar form, with that form's lattice held. Polarisations, energies and gaps weren't checked against measurements. r²SCAN+rVV10's polar displacements are 21% off those measured in bulk crystals."], "members": [{"member": "In₂SSe₂ (S–In–Se–In–Se from the bottom)", "note": "In r²SCAN+rVV10, r²SCAN, PBEsol and LDA another form lies lower. In r²SCAN+rVV10, PBEsol and LDA its path has a deeper well, and so a climb that is greater than the barrier. Its two polarities differ, and r²SCAN+rVV10's barrier back is 25 meV. In PBEsol and LDA its energies are single points with 18×18 k-points, which is finer than in most cases. Its own record lists a doubt.", "r²SCAN+rVV10": 11.27, "r²SCAN": 11.15, "PBEsol": 9.77, "LDA": 10.08, "HSE06": 11.54}, {"member": "In₂S₂Se (S–In–Se–In–S from the bottom)", "note": "In r²SCAN+rVV10, r²SCAN, PBEsol and LDA another form lies lower. In r²SCAN+rVV10, r²SCAN, PBEsol and LDA its path has a deeper well, and so a climb that is greater than the barrier. In PBEsol and LDA its energies are single points with 18×18 k-points, which is finer than in most cases.", "r²SCAN+rVV10": 13.01, "r²SCAN": 12.92, "PBEsol": 11.76, "LDA": 11.99, "HSE06": 13.4}], "agreement": {"margin": 0.1, "all methods": {"on_each_member's_sign": {"agree": 2, "disagree": 0}, "on_each_pair's_order": {"agree": 1, "disagree": 0}}, "r²SCAN against r²SCAN+rVV10": {"on_each_member's_sign": {"agree": 2, "disagree": 0}, "on_each_pair's_order": {"agree": 1, "disagree": 0}, "mean_difference": -0.105, "mean_absolute_difference_as_percent_of_the_mean_size": 0.9, "mean_absolute_difference_in_changes_between_members_as_percent_of_their_mean_size": 1.7}, "PBEsol against r²SCAN+rVV10": {"on_each_member's_sign": {"agree": 2, "disagree": 0}, "on_each_pair's_order": {"agree": 1, "disagree": 0}, "mean_difference": -1.38, "mean_absolute_difference_as_percent_of_the_mean_size": 11.3, "mean_absolute_difference_in_changes_between_members_as_percent_of_their_mean_size": 14.4}, "LDA against r²SCAN+rVV10": {"on_each_member's_sign": {"agree": 2, "disagree": 0}, "on_each_pair's_order": {"agree": 1, "disagree": 0}, "mean_difference": -1.1, "mean_absolute_difference_as_percent_of_the_mean_size": 9.1, "mean_absolute_difference_in_changes_between_members_as_percent_of_their_mean_size": 9.8}, "HSE06 against r²SCAN+rVV10": {"on_each_member's_sign": {"agree": 2, "disagree": 0}, "on_each_pair's_order": {"agree": 1, "disagree": 0}, "mean_difference": 0.33, "mean_absolute_difference_as_percent_of_the_mean_size": 2.7, "mean_absolute_difference_in_changes_between_members_as_percent_of_their_mean_size": 6.9}}}, {"quantity": "the barrier to uniform reversal with the lattice held, in meV per cell", "methods_and_checks": ["Plane-wave PAW DFT in VASP, for free-standing layers with static nuclei, each in its method's own structure. Any values in HSE06 or the RPA are instead single points on the r²SCAN+rVV10 structures. Each layer's type of structure is assumed, and it may never have been made in that form. The cell is hexagonal, with 5 atoms. In the polar form the planes are stacked as AbBcA from the bottom, so that the lower metal is fourfold and the upper one sixfold, and reversal swaps those. The polar shift is the middle anion's height over the metals' mean. A metal counts as sixfold if its second distance to that anion is under 1.38 times its first, unless both metals' are over 1.3 times and they have slid over 0.3 of the lattice constant from the stacking AbCaB. The barrier is the top of the path over the polar form, with that form's lattice held. Polarisations, energies and gaps weren't checked against measurements. r²SCAN+rVV10's polar displacements are 21% off those measured in bulk crystals."], "members": [{"member": "In₂SSe₂ (S–In–Se–In–Se from the bottom)", "note": "In r²SCAN+rVV10, r²SCAN, PBEsol and LDA another form lies lower. In r²SCAN+rVV10, PBEsol and LDA its path has a deeper well, and so a climb that is greater than the barrier. Its two polarities differ, and r²SCAN+rVV10's barrier back is 25 meV. In PBEsol and LDA its energies are single points with 18×18 k-points, which is finer than in most cases. Its own record lists a doubt.", "r²SCAN+rVV10": 31.81, "r²SCAN": 47.71, "PBEsol": 36.3, "LDA": 33.31, "HSE06": 56.4}, {"member": "In₂S₂Se (S–In–Se–In–S from the bottom)", "note": "In r²SCAN+rVV10, r²SCAN, PBEsol and LDA another form lies lower. In r²SCAN+rVV10, r²SCAN, PBEsol and LDA its path has a deeper well, and so a climb that is greater than the barrier. In PBEsol and LDA its energies are single points with 18×18 k-points, which is finer than in most cases.", "r²SCAN+rVV10": 15.68, "r²SCAN": 27.53, "PBEsol": 17.55, "LDA": 16.99, "HSE06": 32.13}], "agreement": {"margin": 0.5, "all methods": {"on_each_member's_sign": {"agree": 2, "disagree": 0}, "on_each_pair's_order": {"agree": 1, "disagree": 0}}, "r²SCAN against r²SCAN+rVV10": {"on_each_member's_sign": {"agree": 2, "disagree": 0}, "on_each_pair's_order": {"agree": 1, "disagree": 0}, "mean_difference": 13.9, "mean_absolute_difference_as_percent_of_the_mean_size": 58.4, "mean_absolute_difference_in_changes_between_members_as_percent_of_their_mean_size": 25.1}, "PBEsol against r²SCAN+rVV10": {"on_each_member's_sign": {"agree": 2, "disagree": 0}, "on_each_pair's_order": {"agree": 1, "disagree": 0}, "mean_difference": 3.18, "mean_absolute_difference_as_percent_of_the_mean_size": 13.4, "mean_absolute_difference_in_changes_between_members_as_percent_of_their_mean_size": 16.2}, "LDA against r²SCAN+rVV10": {"on_each_member's_sign": {"agree": 2, "disagree": 0}, "on_each_pair's_order": {"agree": 1, "disagree": 0}, "mean_difference": 1.41, "mean_absolute_difference_as_percent_of_the_mean_size": 5.9, "mean_absolute_difference_in_changes_between_members_as_percent_of_their_mean_size": 1.2}, "HSE06 against r²SCAN+rVV10": {"on_each_member's_sign": {"agree": 2, "disagree": 0}, "on_each_pair's_order": {"agree": 1, "disagree": 0}, "mean_difference": 20.5, "mean_absolute_difference_as_percent_of_the_mean_size": 86.4, "mean_absolute_difference_in_changes_between_members_as_percent_of_their_mean_size": 50.5}}}, {"quantity": "the energy with sixfold metals and the middle anion centred (AbCaB) over the polar form's, on that form's lattice, in meV per cell", "methods_and_checks": ["Plane-wave PAW DFT in VASP, for free-standing layers with static nuclei, each in its method's own structure. Any values in HSE06 or the RPA are instead single points on the r²SCAN+rVV10 structures. Each layer's type of structure is assumed, and it may never have been made in that form. The cell is hexagonal, with 5 atoms. In the polar form the planes are stacked as AbBcA from the bottom, so that the lower metal is fourfold and the upper one sixfold, and reversal swaps those. The polar shift is the middle anion's height over the metals' mean. A metal counts as sixfold if its second distance to that anion is under 1.38 times its first, unless both metals' are over 1.3 times and they have slid over 0.3 of the lattice constant from the stacking AbCaB. The barrier is the top of the path over the polar form, with that form's lattice held. Polarisations, energies and gaps weren't checked against measurements. r²SCAN+rVV10's polar displacements are 21% off those measured in bulk crystals."], "members": [{"member": "In₂SSe₂ (S–In–Se–In–Se from the bottom)", "note": "In r²SCAN+rVV10, r²SCAN, PBEsol and LDA another form lies lower. In r²SCAN+rVV10, PBEsol and LDA its path has a deeper well, and so a climb that is greater than the barrier. Its two polarities differ, and r²SCAN+rVV10's barrier back is 25 meV. In PBEsol and LDA its energies are single points with 18×18 k-points, which is finer than in most cases. Its own record lists a doubt.", "r²SCAN+rVV10": 24.33, "r²SCAN": 84.56, "PBEsol": 6.11, "LDA": -20.53, "HSE06": 131.92}, {"member": "In₂S₂Se (S–In–Se–In–S from the bottom)", "note": "In r²SCAN+rVV10, r²SCAN, PBEsol and LDA another form lies lower. In r²SCAN+rVV10, r²SCAN, PBEsol and LDA its path has a deeper well, and so a climb that is greater than the barrier. In PBEsol and LDA its energies are single points with 18×18 k-points, which is finer than in most cases.", "r²SCAN+rVV10": -42.03, "r²SCAN": 15.06, "PBEsol": -59.07, "LDA": -82.17, "HSE06": 60.21}], "agreement": {"margin": 0.5, "all methods": {"on_each_member's_sign": {"agree": 0, "disagree": 2}, "on_each_pair's_order": {"agree": 1, "disagree": 0}}, "r²SCAN against r²SCAN+rVV10": {"on_each_member's_sign": {"agree": 1, "disagree": 1}, "on_each_pair's_order": {"agree": 1, "disagree": 0}, "mean_difference": 58.7, "mean_absolute_difference_as_percent_of_the_mean_size": 176.8, "mean_absolute_difference_in_changes_between_members_as_percent_of_their_mean_size": 4.7}, "PBEsol against r²SCAN+rVV10": {"on_each_member's_sign": {"agree": 2, "disagree": 0}, "on_each_pair's_order": {"agree": 1, "disagree": 0}, "mean_difference": -17.6, "mean_absolute_difference_as_percent_of_the_mean_size": 53.1, "mean_absolute_difference_in_changes_between_members_as_percent_of_their_mean_size": 1.8}, "LDA against r²SCAN+rVV10": {"on_each_member's_sign": {"agree": 1, "disagree": 1}, "on_each_pair's_order": {"agree": 1, "disagree": 0}, "mean_difference": -42.5, "mean_absolute_difference_as_percent_of_the_mean_size": 128.1, "mean_absolute_difference_in_changes_between_members_as_percent_of_their_mean_size": 7.1}, "HSE06 against r²SCAN+rVV10": {"on_each_member's_sign": {"agree": 1, "disagree": 1}, "on_each_pair's_order": {"agree": 1, "disagree": 0}, "mean_difference": 105.0, "mean_absolute_difference_as_percent_of_the_mean_size": 316.2, "mean_absolute_difference_in_changes_between_members_as_percent_of_their_mean_size": 8.1}}}, {"quantity": "the polar shift, in Å", "methods_and_checks": ["Plane-wave PAW DFT in VASP, for free-standing layers with static nuclei, each in its method's own structure. Any values in HSE06 or the RPA are instead single points on the r²SCAN+rVV10 structures. Each layer's type of structure is assumed, and it may never have been made in that form. The cell is hexagonal, with 5 atoms. In the polar form the planes are stacked as AbBcA from the bottom, so that the lower metal is fourfold and the upper one sixfold, and reversal swaps those. The polar shift is the middle anion's height over the metals' mean. A metal counts as sixfold if its second distance to that anion is under 1.38 times its first, unless both metals' are over 1.3 times and they have slid over 0.3 of the lattice constant from the stacking AbCaB. The barrier is the top of the path over the polar form, with that form's lattice held. Polarisations, energies and gaps weren't checked against measurements. r²SCAN+rVV10's polar displacements are 21% off those measured in bulk crystals."], "members": [{"member": "In₂SSe₂ (S–In–Se–In–Se from the bottom)", "note": "In r²SCAN+rVV10, r²SCAN, PBEsol and LDA another form lies lower. In r²SCAN+rVV10, PBEsol and LDA its path has a deeper well, and so a climb that is greater than the barrier. Its two polarities differ, and r²SCAN+rVV10's barrier back is 25 meV. In PBEsol and LDA its energies are single points with 18×18 k-points, which is finer than in most cases. Its own record lists a doubt.", "r²SCAN+rVV10": 0.402, "r²SCAN": 0.404, "PBEsol": 0.419, "LDA": 0.416}, {"member": "In₂S₂Se (S–In–Se–In–S from the bottom)", "note": "In r²SCAN+rVV10, r²SCAN, PBEsol and LDA another form lies lower. In r²SCAN+rVV10, r²SCAN, PBEsol and LDA its path has a deeper well, and so a climb that is greater than the barrier. In PBEsol and LDA its energies are single points with 18×18 k-points, which is finer than in most cases.", "r²SCAN+rVV10": 0.386, "r²SCAN": 0.389, "PBEsol": 0.401, "LDA": 0.399}], "agreement": {"margin": 0.01, "all methods": {"on_each_member's_sign": {"agree": 2, "disagree": 0}, "on_each_pair's_order": {"agree": 1, "disagree": 0}}, "r²SCAN against r²SCAN+rVV10": {"on_each_member's_sign": {"agree": 2, "disagree": 0}, "on_each_pair's_order": {"agree": 1, "disagree": 0}, "mean_difference": 0.0025, "mean_absolute_difference_as_percent_of_the_mean_size": 0.6, "mean_absolute_difference_in_changes_between_members_as_percent_of_their_mean_size": 6.2}, "PBEsol against r²SCAN+rVV10": {"on_each_member's_sign": {"agree": 2, "disagree": 0}, "on_each_pair's_order": {"agree": 1, "disagree": 0}, "mean_difference": 0.016, "mean_absolute_difference_as_percent_of_the_mean_size": 4.1, "mean_absolute_difference_in_changes_between_members_as_percent_of_their_mean_size": 12.5}, "LDA against r²SCAN+rVV10": {"on_each_member's_sign": {"agree": 2, "disagree": 0}, "on_each_pair's_order": {"agree": 1, "disagree": 0}, "mean_difference": 0.0135, "mean_absolute_difference_as_percent_of_the_mean_size": 3.4, "mean_absolute_difference_in_changes_between_members_as_percent_of_their_mean_size": 6.2}}}, {"quantity": "the gap, in eV", "methods_and_checks": ["Plane-wave PAW DFT in VASP, for free-standing layers with static nuclei, each in its method's own structure. Any values in HSE06 or the RPA are instead single points on the r²SCAN+rVV10 structures. Each layer's type of structure is assumed, and it may never have been made in that form. The cell is hexagonal, with 5 atoms. In the polar form the planes are stacked as AbBcA from the bottom, so that the lower metal is fourfold and the upper one sixfold, and reversal swaps those. The polar shift is the middle anion's height over the metals' mean. A metal counts as sixfold if its second distance to that anion is under 1.38 times its first, unless both metals' are over 1.3 times and they have slid over 0.3 of the lattice constant from the stacking AbCaB. The barrier is the top of the path over the polar form, with that form's lattice held. Polarisations, energies and gaps weren't checked against measurements. r²SCAN+rVV10's polar displacements are 21% off those measured in bulk crystals."], "members": [{"member": "In₂SSe₂ (S–In–Se–In–Se from the bottom)", "note": "In r²SCAN+rVV10, r²SCAN, PBEsol and LDA another form lies lower. In r²SCAN+rVV10, PBEsol and LDA its path has a deeper well, and so a climb that is greater than the barrier. Its two polarities differ, and r²SCAN+rVV10's barrier back is 25 meV. In PBEsol and LDA its energies are single points with 18×18 k-points, which is finer than in most cases. Its own record lists a doubt.", "r²SCAN+rVV10": 0.884, "r²SCAN": 0.884, "PBEsol": 0.5, "PBEsol with spin–orbit coupling": 0.438, "LDA": 0.45, "HSE06": 1.263}, {"member": "In₂S₂Se (S–In–Se–In–S from the bottom)", "note": "In r²SCAN+rVV10, r²SCAN, PBEsol and LDA another form lies lower. In r²SCAN+rVV10, r²SCAN, PBEsol and LDA its path has a deeper well, and so a climb that is greater than the barrier. In PBEsol and LDA its energies are single points with 18×18 k-points, which is finer than in most cases.", "r²SCAN+rVV10": 1.165, "r²SCAN": 1.149, "PBEsol": 0.748, "PBEsol with spin–orbit coupling": 0.649, "LDA": 0.715, "HSE06": 1.581}], "agreement": {"margin": 0.02, "all methods": {"on_each_member's_sign": {"agree": 2, "disagree": 0}, "on_each_pair's_order": {"agree": 1, "disagree": 0}}, "r²SCAN against r²SCAN+rVV10": {"on_each_member's_sign": {"agree": 2, "disagree": 0}, "on_each_pair's_order": {"agree": 1, "disagree": 0}, "mean_difference": -0.008, "mean_absolute_difference_as_percent_of_the_mean_size": 0.8, "mean_absolute_difference_in_changes_between_members_as_percent_of_their_mean_size": 5.7}, "PBEsol against r²SCAN+rVV10": {"on_each_member's_sign": {"agree": 2, "disagree": 0}, "on_each_pair's_order": {"agree": 1, "disagree": 0}, "mean_difference": -0.401, "mean_absolute_difference_as_percent_of_the_mean_size": 39.1, "mean_absolute_difference_in_changes_between_members_as_percent_of_their_mean_size": 11.7}, "PBEsol with spin–orbit coupling against r²SCAN+rVV10": {"on_each_member's_sign": {"agree": 2, "disagree": 0}, "on_each_pair's_order": {"agree": 1, "disagree": 0}, "mean_difference": -0.481, "mean_absolute_difference_as_percent_of_the_mean_size": 46.9, "mean_absolute_difference_in_changes_between_members_as_percent_of_their_mean_size": 24.9}, "LDA against r²SCAN+rVV10": {"on_each_member's_sign": {"agree": 2, "disagree": 0}, "on_each_pair's_order": {"agree": 1, "disagree": 0}, "mean_difference": -0.442, "mean_absolute_difference_as_percent_of_the_mean_size": 43.1, "mean_absolute_difference_in_changes_between_members_as_percent_of_their_mean_size": 5.7}, "HSE06 against r²SCAN+rVV10": {"on_each_member's_sign": {"agree": 2, "disagree": 0}, "on_each_pair's_order": {"agree": 1, "disagree": 0}, "mean_difference": 0.397, "mean_absolute_difference_as_percent_of_the_mean_size": 38.8, "mean_absolute_difference_in_changes_between_members_as_percent_of_their_mean_size": 13.2}}}]}